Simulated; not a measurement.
{"subject": "A step of wet etching: the Si–Si bond of SiH(GeH₃)(SiH₃)–SiH₃, attacked in water by HF₂⁻, with 3 further water molecules", "context": "The cluster is a free molecule that stands for one site of SiGe, with no lattice to hold it. The etchant is met in buffered and dilute HF. Clusters and etchants are crossed systematically, so this needn't be a workable etch, and one step's rate isn't a film's etch rate.", "cluster_smiles": "[SiH3][SiH:1]([GeH3])[SiH3:2]", "etchant_smiles": "[F-:3].F", "numbered_atoms": "1 is the centre, 2 leaves it, and 3 or an atom like it attacks. Protons on N, O, S and halogens are free to move, so the names are of the starting forms.", "total_charge": -1, "method": {"search": "A learned potential (OrbMol-v2), with a correction for the solvent that we fitted to DFT, searched at random for the complexes, intermediates and saddles, with protons passing directly or by way of the other molecules. It kept only paths on which the named etchant breaks the named bond, though a water may bind the centre too, and which leave the cluster's other bonds whole. So an attack by another of the molecules, on another bond or on a capping group may be faster. Most of that search ran on a quicker network that we taught to copy the potential, which then refined the lowest. All structures are closed shells, so no path by way of radicals, or of the solid's own electrons and holes, was searched.", "structures_and_vibrations": "B3LYP-D4 in PySCF, in a C-PCM continuum of water with SMD's radii (but at least 2 Å for metals), then converged the lowest candidates, followed each saddle downhill to both its ends by relaxations in short steps, and gave the vibrations, by differences of its forces. Its basis is def2-SVP on H to F, and def2-TZVP on heavier atoms without the main groups' f functions, with diffuse functions on N, chalcogens and halogens. Every structure, vibration and energy here is from DFT or beyond. ", "energies": "Final energies are single points by PySCF, in the def2-TZVPD basis with density fitting, in SMD's continuum of water at 25 °C, with SMD18's radii for Br and I and at least 2 Å for each metal. Elements past Kr have def2's scalar-relativistic core potentials, and there is no other relativity, no spin–orbit coupling and no counterpoise correction. The second continuum is C-PCM, with 1.2 times the van der Waals radii (1.32 Å for H, and at least 2.4 Å for metals) and no surface tensions. The values in a vacuum are on the same structures. There most ions with two or more negative charges don't bind their last electrons, which only the basis holds in. CCSD(T) is a composite estimate of its basis limit in a vacuum, with ωB97M-V's solvation energy added: Hartree–Fock in quadruple zeta, MP2's correlation extrapolated from triple and quadruple zeta (both by PySCF), and Psi4's DLPNO-CCSD(T) less its local MP2 in triple zeta, with its normal cut-offs, but for a tight one on pairs and looser ones on triples. The bases are jun-cc-pV(n+d)Z for H, B to F and Al to Cl, cc-pwCVnZ for the d block, and aug-cc-pwCVnZ less its highest diffuse shell for the heavier p block, with core potentials from Cu on. The d block's outer cores and the heavier p block's d shells are correlated, and other cores are frozen. On 14 small reactions of ours, the local approximation was 0.014 eV (0.6% of their mean size) from canonical CCSD(T) on average, and at most 0.04 eV (3%), and bound every complex a little too weakly.", "charges_and_bond_orders": "Charges, Wiberg's bond orders (both in intrinsic atomic orbitals) and frontier levels are ωB97M-V's in SMD. Atoms are numbered by their lines in that point's own structure, and angles are in degrees.", "free_energies": "A free energy adds to each method's energy the zero-point and thermal terms of a rigid rotor and harmonic oscillator, with Grimme's free-rotor entropy for soft modes, at 1 mol/L. Each state is the lowest arrangement that was found for it, with no symmetry number or entropy of conformers, so values are for one bond. Changes of conformer and of hydrogen bonds, the moves of protons away from an intermediate's centre or within the reactants' and products' complexes, and a metal's uptake of water are all taken to be fast.", "barriers_and_rates": "The barrier is the largest rise in free energy along the path, from the separate reactants, their complex, or any intermediate that is reached before that rise's top. B3LYP-D4, with estimated thermal terms, judges which minima off the path are so reached. But where such a minimum seemed deep enough to raise the barrier, and its way in lay within about 30 kJ/mol of that top, ωB97M-V at 25 °C settles it for all methods. Every method's barrier is along the path that is lowest by ωB97M-V, which needn't be its own lowest. Rates are Eyring's, with no tunnelling or recrossing. The continuum is that of pure water at 25 °C at every temperature, which is a rough stand-in for a hot or concentrated bath, and its own entropy is counted in the energy. Bringing molecules together costs a gas's entropy here, so a barrier from the separate reactants probably grows too fast with temperature, by roughly 15 kJ/mol in 100 K, and these rates give no reliable activation energy."}, "known_errors": "These calculations missed their check against measurements, in every method. On 31 measured rates of molecules in water, ωB97M-V's barriers are 13 kJ/mol (17%) off on average, which is over a hundredfold in rate. It orders 49 of 53 clearly different pairs of molecules' rates rightly, but its differences are about as far off as the measured ones are large. Against 19 etch rates of Si, Ge and their compounds, each taken as one site's barrier, it's 27 kJ/mol (30%) off, and orders only 16 of 21 clear pairs rightly, so it doesn't predict selectivities. Its 22 activation energies are 30 kJ/mol (51%) too low on average. No molecule tested an oxidation, fluoride's attack on Si, or any bond of Si or Ge but Si–O, and nothing tested HfO₂, ZrO₂, a low-k film or any III–V compound but AlN. For Si–Si and Si–H bonds, ωB97M-V's barriers are 4 kJ/mol (5%) off on average against five etch rates of silicon, in baths with no oxidant. In our own tests, three new searches in place of the one, with an earlier and less thorough way of following them up, moved 102 barriers by 4 kJ/mol (6%) on average, 13 of them by over 10, and by at most 26. Converging and vibrating the structures again in a triple-zeta basis on every atom moved 21 smaller cases' barriers by 1.2 kJ/mol (1.4%) on average, and by at most 4. The forces leave out the grid's response. Adding it, on a finer grid, moved 34 structures' free energies by 0.3 kJ/mol on average (0.4% of a typical barrier), and by at most 3.", "separate_reactants": {"about": "The zero of every level is the cluster alone at 1 mol/L, and the etchant together with its waters at 1 mol/L, each in the continuum. The etchant's waters are arranged as in a further search, for forms with fewer hydrogen bonds, whose softer vibrations lower the free energy. ", "cluster": {"centre": "Si2", "centre's_charge": 0.04, "centre's_neighbours": [{"atoms": "Si2–Si3", "group": "SiH₃, which leaves", "length_ang": 2.345, "bond_order": 1.0, "charge": 0.41}, {"atoms": "Si2–Si1", "group": "SiH₃", "length_ang": 2.345, "bond_order": 1.0, "charge": 0.41, "angle_from_the_leaving_atom": 110}, {"atoms": "Si2–Ge4", "group": "GeH₃", "length_ang": 2.394, "bond_order": 0.99, "charge": 0.25, "angle_from_the_leaving_atom": 110}, {"atoms": "Si2–H8", "group": "H", "length_ang": 1.491, "bond_order": 0.96, "charge": -0.1, "angle_from_the_leaving_atom": 109}], "highest_filled_eV": -9.611, "lowest_empty_eV": 1.115}, "etchant_with_its_waters": {"molecules": "HF₂⁻ + 3 H₂O", "highest_filled_eV": -11.33, "imaginary_modes_counted_as_real_per_cm": ["52i"]}}, "mechanism": "associative: the centre takes a new group, and the bond breaks afterwards", "lowest_path_found": [{"point": "the reactants' complex", "molecules": "GeSi₃H₁₀ + HF₂⁻ + 3 H₂O", "free_energy_at_25_C_kJ_per_mol": {"ωB97M-V": 40.7, "PBE0-D3(BJ)": 38.7, "r²SCAN-D4": 36.9, "LC-ωPBE-D3(BJ)": 41.2, "ωB97M-V in C-PCM": 46.3}, "energy_without_thermal_terms_by_ωB97M-V_kJ_per_mol": -27.3, "centre": "Si2", "centre's_charge": 0.04, "centre's_neighbours": [{"atoms": "Si2–Si4", "group": "SiH₃, which leaves", "length_ang": 2.344, "bond_order": 1.0, "charge": 0.41}, {"atoms": "Si2–Si1", "group": "SiH₃", "length_ang": 2.344, "bond_order": 1.0, "charge": 0.41, "angle_from_the_leaving_atom": 110}, {"atoms": "Si2–Ge3", "group": "GeH₃", "length_ang": 2.394, "bond_order": 0.99, "charge": 0.24, "angle_from_the_leaving_atom": 109}, {"atoms": "Si2–H13", "group": "H", "length_ang": 1.485, "bond_order": 0.96, "charge": -0.09, "angle_from_the_leaving_atom": 109}]}, {"point": "saddle 1", "what": "Between the two ends of its descents, Si2–F5 forms.", "unstable_mode_per_cm": "41i", "that_mode_mostly_changes": ["Si2–F5"], "free_energy_at_25_C_kJ_per_mol": {"ωB97M-V": 72.4, "PBE0-D3(BJ)": 74.4, "r²SCAN-D4": 68.8, "LC-ωPBE-D3(BJ)": 82.9, "ωB97M-V in C-PCM": 62.8}, "energy_without_thermal_terms_by_ωB97M-V_kJ_per_mol": 2.0, "centre": "Si2", "centre's_charge": 0.3, "centre's_neighbours": [{"atoms": "Si2–Si4", "group": "SiH₃, which leaves", "length_ang": 2.338, "bond_order": 0.98, "charge": 0.37}, {"atoms": "Si2–Si1", "group": "SiH₃", "length_ang": 2.338, "bond_order": 0.98, "charge": 0.38, "angle_from_the_leaving_atom": 118}, {"atoms": "Si2–Ge3", "group": "GeH₃", "length_ang": 2.506, "bond_order": 0.81, "charge": 0.04, "angle_from_the_leaving_atom": 93}, {"atoms": "Si2–F5", "group": "F", "length_ang": 2.042, "bond_order": 0.2, "charge": -0.66, "hydrogen_bonds_accepted": 2, "angle_from_the_leaving_atom": 89}, {"atoms": "Si2–H13", "group": "H", "length_ang": 1.485, "bond_order": 0.92, "charge": -0.13, "angle_from_the_leaving_atom": 120}]}, {"point": "intermediate 1", "what": "an adduct", "molecules": "GeSi₃H₁₀F⁻ + HF + 3 H₂O", "free_energy_at_25_C_kJ_per_mol": {"ωB97M-V": 67.0, "PBE0-D3(BJ)": 68.8, "r²SCAN-D4": 61.7, "LC-ωPBE-D3(BJ)": 80.4, "ωB97M-V in C-PCM": 60.8}, "energy_without_thermal_terms_by_ωB97M-V_kJ_per_mol": -4.2, "centre": "Si2", "centre's_charge": 0.43, "centre's_neighbours": [{"atoms": "Si2–Si4", "group": "SiH₃, which leaves", "length_ang": 2.339, "bond_order": 0.97, "charge": 0.35}, {"atoms": "Si2–Si1", "group": "SiH₃", "length_ang": 2.339, "bond_order": 0.97, "charge": 0.34, "angle_from_the_leaving_atom": 118}, {"atoms": "Si2–Ge3", "group": "GeH₃", "length_ang": 2.591, "bond_order": 0.7, "charge": -0.04, "angle_from_the_leaving_atom": 88}, {"atoms": "Si2–F5", "group": "F", "length_ang": 1.851, "bond_order": 0.3, "charge": -0.66, "hydrogen_bonds_accepted": 1, "angle_from_the_leaving_atom": 94}, {"atoms": "Si2–H13", "group": "H", "length_ang": 1.489, "bond_order": 0.91, "charge": -0.14, "angle_from_the_leaving_atom": 121}]}, {"point": "saddle 2", "what": "Between the two ends of its descents, Si2–Si4 breaks, H20 moves from O7 to Si4 and H25 moves from F5 to O7.", "unstable_mode_per_cm": "1123i", "that_mode_mostly_changes": ["O7–H20", "Si4–H20", "F5–H25", "O7–H25"], "free_energy_at_25_C_kJ_per_mol": {"ωB97M-V": 130.9, "PBE0-D3(BJ)": 136.9, "r²SCAN-D4": 123.1, "LC-ωPBE-D3(BJ)": 147.2, "ωB97M-V in C-PCM": 130.2}, "energy_without_thermal_terms_by_ωB97M-V_kJ_per_mol": 77.1, "centre": "Si2", "centre's_charge": 0.73, "centre's_neighbours": [{"atoms": "Si2–Si4", "group": "SiH₃, which leaves", "length_ang": 3.435, "bond_order": 0.08, "charge": -0.06}, {"atoms": "Si2–Si1", "group": "SiH₃", "length_ang": 2.356, "bond_order": 0.97, "charge": 0.37, "angle_from_the_leaving_atom": 81}, {"atoms": "Si2–Ge3", "group": "GeH₃", "length_ang": 2.398, "bond_order": 0.97, "charge": 0.21, "angle_from_the_leaving_atom": 91}, {"atoms": "Si2–F6", "group": "F", "length_ang": 1.666, "bond_order": 0.56, "charge": -0.61, "hydrogen_bonds_accepted": 0, "angle_from_the_leaving_atom": 160}, {"atoms": "Si2–H13", "group": "H", "length_ang": 1.485, "bond_order": 0.91, "charge": -0.15, "angle_from_the_leaving_atom": 58}], "other_changing_bonds": [{"atoms": "Si4–H20", "length_ang": 1.926, "bond_order": 0.45}, {"atoms": "F5–H25", "length_ang": 1.164, "bond_order": 0.39}, {"atoms": "O7–H20", "length_ang": 1.172, "bond_order": 0.46}, {"atoms": "O7–H25", "length_ang": 1.187, "bond_order": 0.45}]}, {"point": "the products' complex", "molecules": "GeSi₂H₇F₂⁻ + SiH₄ + 3 H₂O", "free_energy_at_25_C_kJ_per_mol": {"ωB97M-V": -42.7, "PBE0-D3(BJ)": -7.4, "r²SCAN-D4": -26.1, "LC-ωPBE-D3(BJ)": -19.1, "ωB97M-V in C-PCM": -43.4}, "energy_without_thermal_terms_by_ωB97M-V_kJ_per_mol": -107.7, "centre": "Si2", "centre's_charge": 0.83, "centre's_neighbours": [{"atoms": "Si2–Si4", "group": "SiH₄, which leaves", "length_ang": 4.223, "bond_order": 0, "charge": 0.58}, {"atoms": "Si2–Si1", "group": "SiH₃", "length_ang": 2.349, "bond_order": 0.96, "charge": 0.34}, {"atoms": "Si2–Ge3", "group": "GeH₃", "length_ang": 2.398, "bond_order": 0.94, "charge": 0.17}, {"atoms": "Si2–F5", "group": "F", "length_ang": 1.744, "bond_order": 0.44, "charge": -0.66, "hydrogen_bonds_accepted": 0}, {"atoms": "Si2–F6", "group": "F", "length_ang": 1.921, "bond_order": 0.32, "charge": -0.63, "hydrogen_bonds_accepted": 2}, {"atoms": "Si2–H13", "group": "H", "length_ang": 1.486, "bond_order": 0.91, "charge": -0.17}], "imaginary_modes_counted_as_real_per_cm": ["4i"]}], "barrier": {"at_25_C_kJ_per_mol": {"ωB97M-V": 130.9, "PBE0-D3(BJ)": 136.9, "r²SCAN-D4": 123.1, "LC-ωPBE-D3(BJ)": 147.2, "ωB97M-V in C-PCM": 130.2}, "range_over_the_methods_kJ_per_mol": 24.1, "that_range_as_percent_of_ωB97M-V's_barrier": 18, "by_ωB97M-V_it_runs": "from the separate reactants to saddle 2", "its_parts_by_ωB97M-V_kJ_per_mol": {"energy_in_a_vacuum": 27.9, "the_continuum": 49.2, "zero_point_energy": -7.7, "thermal_enthalpy": -3.8, "minus_T_times_entropy": 65.3}, "the_same_rise_by_the_structures'_B3LYP-D4_kJ_per_mol": 147.7}, "rates": [{"celsius": 25, "barrier_by_ωB97M-V_kJ_per_mol": 130.9, "log10_of_the_rate_per_second_with_1_mol_per_L_of_etchant": {"ωB97M-V": -10.1, "PBE0-D3(BJ)": -11.2, "r²SCAN-D4": -8.8, "LC-ωPBE-D3(BJ)": -13.0, "ωB97M-V in C-PCM": -10.0}, "log10_of_the_dilute_rate_constant_from_the_separate_reactants_by_ωB97M-V_L_per_mol_s": -10.1}, {"celsius": 80, "barrier_by_ωB97M-V_kJ_per_mol": 142.4, "log10_of_the_rate_per_second_with_1_mol_per_L_of_etchant": {"ωB97M-V": -8.2, "PBE0-D3(BJ)": -9.1, "r²SCAN-D4": -7.0, "LC-ωPBE-D3(BJ)": -10.6, "ωB97M-V in C-PCM": -8.1}}], "another_path": {"mechanism": "direct: no adduct of the new group was found to lie on the path", "points": ["the reactants' complex", {"point": "saddle 3", "what": "Between the two ends of its descents, Si2–F5 forms, Si2–Si4 breaks, H20 moves from F6 to O8 and H23 moves from O8 to Si4.", "unstable_mode_per_cm": "1246i", "that_mode_mostly_changes": ["O8–H23", "Si4–H23"], "free_energy_at_25_C_kJ_per_mol": {"ωB97M-V": 142.9, "PBE0-D3(BJ)": 150.3, "r²SCAN-D4": 138.8, "LC-ωPBE-D3(BJ)": 157.4, "ωB97M-V in C-PCM": 141.8}, "energy_without_thermal_terms_by_ωB97M-V_kJ_per_mol": 101.8, "centre": "Si2", "centre's_charge": 0.73, "centre's_neighbours": [{"atoms": "Si2–Si4", "group": "SiH₃, which leaves", "length_ang": 3.595, "bond_order": 0.05, "charge": -0.01}, {"atoms": "Si2–Si1", "group": "SiH₃", "length_ang": 2.353, "bond_order": 0.97, "charge": 0.38, "angle_from_the_leaving_atom": 87}, {"atoms": "Si2–Ge3", "group": "GeH₃", "length_ang": 2.396, "bond_order": 0.97, "charge": 0.21, "angle_from_the_leaving_atom": 88}, {"atoms": "Si2–F5", "group": "F", "length_ang": 1.674, "bond_order": 0.56, "charge": -0.59, "hydrogen_bonds_accepted": 1, "angle_from_the_leaving_atom": 158}, {"atoms": "Si2–H13", "group": "H", "length_ang": 1.483, "bond_order": 0.92, "charge": -0.14, "angle_from_the_leaving_atom": 55}], "other_changing_bonds": [{"atoms": "Si4–H23", "length_ang": 1.861, "bond_order": 0.53}, {"atoms": "F6–H20", "length_ang": 1.105, "bond_order": 0.44}, {"atoms": "O8–H20", "length_ang": 1.253, "bond_order": 0.39}, {"atoms": "O8–H23", "length_ang": 1.23, "bond_order": 0.4}]}, "the products' complex"], "barrier_at_25_C_kJ_per_mol": {"ωB97M-V": 142.9, "PBE0-D3(BJ)": 150.3, "r²SCAN-D4": 138.8, "LC-ωPBE-D3(BJ)": 157.4, "ωB97M-V in C-PCM": 141.8}}, "net_reaction": {"about": "That bond's reaction with the neutral reagent, between separate molecules in the continuum with no explicit water, each at 1 mol/L but for water, which is pure. Against eight measured equilibria, ωB97M-V's net reactions are 28 kJ/mol (109%) too favourable for the four in which HF replaces a borate's OH, and 6 (47%) off on average for the rest. Against the NBS tables (Wagman et al., J. Phys. Chem. Ref. Data 11, Suppl. 2, 1982), ωB97M-V in SMD hydrates a lone HF 14 kJ/mol (43%) too weakly, and a water 4 kJ/mol (16%) too strongly, which by itself makes the side with HF too high.", "smiles": "F + [SiH3][SiH]([SiH3])[GeH3] >> F[SiH]([SiH3])[GeH3] + [SiH4]", "free_energy_at_25_C_kJ_per_mol": {"ωB97M-V": -94.2, "PBE0-D3(BJ)": -70.1, "r²SCAN-D4": -86.8, "LC-ωPBE-D3(BJ)": -78.1, "CCSD(T)": -86.5, "ωB97M-V in C-PCM": -94.7}, "energy_without_thermal_terms_by_ωB97M-V_kJ_per_mol": -85.6}, "other_saddles_or_held_points": {"about": "These are the structures' own B3LYP-D4 energies, with no thermal terms, above the reactants' complex. None is on the paths above.", "list": [{"between": ["the products' complex", "an intermediate with the bond broken and a new group on the centre"], "is_a_saddle": true, "energy_kJ_per_mol": 102.1, "changing_bonds_ang": ["Si–H 2.03", "F–H 1.27", "O–H 1.10", "O–H 1.11"]}, {"between": ["the reactants' complex", "an intermediate with the bond broken and a new group on the centre"], "is_a_saddle": true, "energy_kJ_per_mol": 120.9, "changing_bonds_ang": ["Si–Si 3.02", "F–H 1.03", "O–H 1.37"]}]}, "starts_in_the_search": 8373, "series": ["SiH–SiH₃, with SiH₃ or GeH₃ on the centre, in which what changes is the number of GeH₃ groups on the centre", "SiH(GeH₃)(SiH₃)–SiH₃ with each etchant"], "structures_ang": {"the separate cluster": ["Si 1.627 1.515 -0.111", "Si -0.474 0.474 -0.096", "Si -0.843 -0.536 1.988", "Ge -0.568 -1.183 -1.822", "H 1.716 2.557 0.947", "H 2.687 0.503 0.139", "H 1.893 2.158 -1.426", "H -1.531 1.496 -0.341", "H -0.797 0.468 3.085", "H -2.167 -1.211 2.024", "H 0.210 -1.555 2.241", "H 0.528 -2.243 -1.591", "H -0.344 -0.548 -3.210", "H -1.937 -1.895 -1.826"], "the reactants' complex": ["Si -1.994 -1.514 1.037", "Si 0.076 -1.232 -0.027", "Ge 1.780 -0.936 1.629", "Si 0.575 -3.122 -1.318", "F -1.971 1.772 -2.258", "F -2.449 1.811 -0.025", "O -0.366 2.312 1.514", "O 0.662 2.362 -2.695", "O 1.815 2.520 -0.135", "H -3.121 -1.458 0.070", "H -2.015 -2.852 1.690", "H -2.206 -0.489 2.091", "H 0.041 -0.035 -0.905", "H 2.185 -2.297 2.235", "H 3.039 -0.290 1.011", "H 1.290 -0.030 2.779", "H 0.621 -4.326 -0.447", "H -0.453 -3.348 -2.370", "H 1.898 -2.979 -1.984", "H -1.155 2.083 0.959", "H 1.049 2.409 0.484", "H -0.262 1.572 2.131", "H -0.279 2.138 -2.531", "H 1.070 2.400 -1.801", "H -2.208 1.784 -1.162", "H 2.377 1.747 0.026"], "saddle 1": ["Si -0.201 1.690 -2.154", "Si 0.956 -0.124 -1.239", "Ge 3.117 0.543 -2.320", "Si 1.834 0.098 0.916", "F -0.796 -0.797 -0.435", "F -4.396 1.182 0.419", "O -1.990 -1.092 3.249", "O -2.157 0.724 1.205", "O -0.874 -2.743 1.364", "H 0.443 2.952 -1.692", "H -1.646 1.772 -1.808", "H -0.099 1.673 -3.641", "H 0.950 -1.449 -1.912", "H 4.363 -0.269 -1.838", "H 3.141 0.344 -3.869", "H 3.570 2.026 -2.140", "H 2.850 -0.966 1.161", "H 2.543 1.404 1.023", "H 0.849 0.030 2.028", "H -2.168 0.147 2.010", "H -2.841 -1.468 3.521", "H -1.588 -1.770 2.649", "H -1.647 0.191 0.538", "H -3.455 0.976 0.749", "H -0.793 -2.063 0.649", "H 0.036 -3.011 1.564"], "intermediate 1": ["Si -0.479 0.285 2.577", "Si -1.294 1.336 0.653", "Ge -0.024 3.473 1.382", "Si 0.039 1.292 -1.269", "F -2.318 -0.115 0.134", "F -0.868 -2.870 -2.621", "O 1.532 -2.047 0.176", "O 1.817 -2.243 -2.556", "O -1.103 -2.409 -0.297", "H -0.891 -1.137 2.764", "H -0.899 1.019 3.805", "H 1.011 0.306 2.548", "H -2.537 2.154 0.702", "H -0.443 4.048 2.782", "H 1.541 3.476 1.500", "H -0.271 4.715 0.452", "H 1.467 1.144 -0.869", "H -0.069 2.579 -2.015", "H -0.262 0.204 -2.241", "H -1.009 -2.656 -1.596", "H 1.761 -2.074 -0.786", "H 1.824 -1.175 0.484", "H 0.885 -2.506 -2.717", "H 2.346 -3.003 -2.842", "H -1.593 -1.561 -0.144", "H -0.167 -2.235 -0.006"], "saddle 2": ["Si -1.295 -1.240 -1.212", "Si -2.217 -0.319 0.751", "Ge -1.588 1.818 1.636", "Si 0.574 -1.801 2.099", "F 3.077 -0.032 -0.962", "F -3.808 -0.087 0.312", "O 1.353 0.697 0.460", "O 0.169 1.990 -1.874", "O 2.032 0.466 -3.361", "H 0.171 -1.128 -1.345", "H -1.665 -2.683 -1.237", "H -1.944 -0.591 -2.383", "H -2.318 -1.321 1.842", "H -0.503 1.714 2.722", "H -2.859 2.414 2.289", "H -1.118 2.800 0.549", "H 1.933 -2.366 2.455", "H -0.065 -1.722 3.465", "H -0.093 -3.032 1.530", "H 0.934 -0.217 1.064", "H 1.631 -0.351 -3.692", "H 1.708 1.309 1.126", "H 0.434 1.649 -0.998", "H 0.748 1.492 -2.491", "H 2.242 0.330 -0.236", "H 2.467 0.210 -2.510"], "the products' complex": ["Si -1.299 -0.840 -2.075", "Si 0.538 -1.202 -0.657", "Ge 1.569 0.643 0.475", "Si 1.891 1.361 -3.728", "F 1.735 -1.283 -1.924", "F -0.784 -1.150 0.736", "O -1.873 0.542 4.234", "O -0.166 -1.423 3.330", "O -2.482 0.879 1.485", "H -2.359 -1.864 -1.845", "H -1.922 0.485 -1.792", "H -0.974 -0.869 -3.528", "H 0.844 -2.575 -0.178", "H 2.881 1.137 -0.183", "H 1.922 0.295 1.944", "H 0.624 1.867 0.549", "H 3.218 1.145 -3.108", "H 0.857 1.534 -2.681", "H 1.544 0.223 -4.611", "H -2.587 0.118 4.733", "H 1.946 2.600 -4.549", "H -1.255 -0.193 3.997", "H -0.366 -1.365 2.366", "H 0.740 -1.084 3.404", "H -2.354 0.838 2.457", "H -1.886 0.179 1.148"], "saddle 3": ["Si 1.741 0.458 1.614", "Si -0.353 -0.229 0.787", "Ge -0.773 -0.013 -1.562", "Si 1.144 -3.426 0.105", "F -1.412 0.872 1.470", "F 4.771 -1.053 -0.844", "O -4.744 4.319 0.832", "O 2.444 -0.948 -1.202", "O -2.432 3.064 -0.060", "H 2.706 -0.656 1.753", "H 1.505 1.045 2.964", "H 2.313 1.518 0.748", "H -0.814 -1.525 1.343", "H -0.535 -1.322 -2.333", "H -2.251 0.403 -1.748", "H 0.112 1.095 -2.164", "H 1.145 -3.586 1.607", "H 1.924 -4.652 -0.319", "H -0.266 -3.843 -0.244", "H 3.682 -1.009 -1.023", "H -3.947 3.831 0.517", "H -5.423 3.636 0.935", "H 1.875 -1.896 -0.660", "H 2.258 -1.055 -2.148", "H -2.118 2.362 0.540", "H -2.552 2.610 -0.909"]}, "run_times": ["search by a learned potential (OrbMol-v2) plus a model of solvation (26 atoms): 444 s on 32 vCPUs (AMD EPYC).", "convergence of saddles, with the descents to their ends, by B3LYP-D4 in C-PCM water, in PySCF, 6 runs (26 atoms): 493 to 1,221 s each on 8 vCPUs (AMD EPYC, Intel Xeon).", "relaxation of the lowest candidates by B3LYP-D4 in C-PCM water, in PySCF, 4 runs (26 atoms): 164 to 620 s each on 8 vCPUs (AMD EPYC, Intel Xeon).", "vibrations by B3LYP-D4 in C-PCM water, in PySCF, 7 runs (14 to 26 atoms): 124 to 1,123 s each on 16 vCPUs (AMD EPYC, Intel Xeon).", "def2-TZVPD single points in PySCF, in four functionals in SMD water, and in ωB97M-V also in C-PCM and a vacuum, 12 runs (2 to 26 atoms): 11 to 1,057 s each on 4 vCPUs (AMD EPYC, Intel Xeon).", "search by a learned potential (OrbMol-v2) plus a model of solvation, 3 runs (11 to 14 atoms): 14 to 333 s each on 16 vCPUs (AMD EPYC).", "relaxation of the lowest candidates by B3LYP-D4 in C-PCM water, in PySCF, 5 runs (2 to 14 atoms): 12 to 144 s each on 4 vCPUs (AMD EPYC).", "vibrations by B3LYP-D4 in C-PCM water, in PySCF, 4 runs (2 to 12 atoms): 7 to 222 s each on 4 vCPUs (AMD EPYC).", "search by a learned potential (OrbMol-v2) plus a model of solvation, 2 runs (2 to 5 atoms): 11 to 16 s each on 4 vCPUs (AMD EPYC)."]}